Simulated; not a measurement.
{"formula": "Cu2HfAl", "space_group": "Fm-3m", "property": "orbital make-up of the electronic states", "method": {"name": "r²SCAN, with Löwdin's projections of the states", "program": "our DFT code", "known_error": "In our tests on 61 crystals, our DFT code and VASP agreed within 0.05 eV on a centre and 1 point on a share nine times in ten, but another choice of orbitals often changes a share by 10 to 60% of itself, and typically moves a centre by 0.1 eV, or by 0.3 for an early metal's d and 0.7 for a metal's p."}, "notes": ["Our DFT code projects the states on free atoms' orbitals, made orthogonal by Löwdin's method, and our own script averages over energy, so counts and shares are approximate.", "A shell's centre is the mean energy of the middle 80% of its filled states, over all its element's atoms, and its marks are the means around their 10% and 90% points. Its count includes its share of the bonds, so a formally empty shell has one too.", "Energies are from the Fermi level, and states are counted down to −12 eV, or −17 for Hf 5d and Al 3p. A shell may have gaps between its marks, so its centre is a mean and needn't be a level. Weight in a distant band can pull a mark far out, and the centre too.", "Densities of states are of both spins, and are converged to about 5%, except beside narrow peaks and in dips. Those at the Fermi level are averaged over about 0.1 eV, so beside a steep edge they take in its tail.", "The rest of the states lies in shells that aren't named, such as most elements' outer s, or in no orbital, as between the atoms. Most metals' empty p shells aren't projected on, so their neighbours' counts and shares take in part of that weight.", "These states are calculated without spin–orbit coupling, which would split Hf 5d."], "structure": {"cell": {"a": 6.16}, "sites": [["Cu", "8c", 0.25, 0.25, 0.25], ["Hf", "4a", 0, 0, 0], ["Al", "4b", 0.5, 0.5, 0.5]], "relaxed_in": "r²SCAN", "starting_structure": "a calculated one from the Materials Project"}, "values": {"filled_shells": {"Cu 3d": {"electrons_per_atom": 9.6, "centre_eV": -4.06, "lower_mark_eV": -4.9, "upper_mark_eV": -3.0}, "Hf 5d": {"electrons_per_atom": 3.4, "centre_eV": -3.13, "lower_mark_eV": -6.2, "upper_mark_eV": -0.7}, "Al 3p": {"electrons_per_atom": 2.7, "centre_eV": -3.68, "lower_mark_eV": -6.8, "upper_mark_eV": -1.1}}, "states_at_the_fermi_level_per_eV_per_atom": 0.28, "mean_states_per_eV_per_atom_in_ranges_from_the_fermi_level": {"−1.5 to 0 eV": 0.33, "−0.3 to 0 eV": 0.26, "0 to 0.3 eV": 0.34, "0 to 1.5 eV": 0.4}, "shares_at_the_fermi_level_percent": {"Hf 5d": 51, "Al 3p": 16, "Cu 3d": 13, "the rest": 19}, "states_at_the_fermi_level_per_eV_per_atom_of_its_element": {"Cu 3d": 0.076, "Hf 5d": 0.58, "Al 3p": 0.18}}, "ground_state": {"method": "r²SCAN", "program": "our DFT code", "energy_above_hull_meV_per_atom": 14, "magnetic_order": "none"}, "notes_on_the_results": {"notes": ["Within 1.5 eV of the Fermi level the density of states, per eV and atom and averaged over about 0.1 eV, is highest (1.01) at +1.45 eV. Within 1.5 eV of the Fermi level it is lowest (0.15) at +0.70 eV."]}, "run_times": {"this_property": ["Our DFT code, r²SCAN single point with density of states (4 atoms, 10×10×10 k-mesh, 18×18×18 k-mesh for the density of states): 7 s on 4 vCPUs (AMD EPYC)."]}}